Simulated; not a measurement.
{"formula": "LaCo2AsN", "space_group": "Cmcm", "property": "electric field gradients and quadrupole couplings", "method": {"name": "r²SCAN", "program": "dft", "known_error": "In our tests on 74 crystals, none a known magnet or with a U, 83 quadrupole couplings lay typically 10% from the measured ones, but small ones can be far off, and in four salts with nearly degenerate d orbitals Fe's Mössbauer splittings were mostly 1.6 to 3 times too large."}, "notes": ["The gradients are for atoms at rest. Vzz is the tensor's principal value of largest size. A coupling is the size of eQVzz/h, for the isotope's tabulated quadrupole moment Q (Stone, IAEA, INDC(NDS)-0833, 2021).", "The gradients are those of the magnetic state, whose order, uneven filling of the orbitals or slight distortion can give a site a gradient or an asymmetry that the structure's symmetry forbids. Where it makes a site's atoms differ, the largest is given. An NQR line leaves out the hyperfine field of that order, which would split it.", "The remaining notes are on the crystal's structure and ground state.", "r²SCAN can give a metal moments that are too large, or that the real one lacks, and can choose the wrong order.", "r²SCAN puts the magnetic metals Cr, Fe and Co too low in energy beside many of their compounds, so this crystal's energy above the hull may be too high."], "caution": "Some of these results are doubtful; see the notes after them.", "values": {"sites": {"La": {"Vzz_1e21_V_per_m2": -9.33, "asymmetry": 0.82, "isotope": "139La", "quadrupole_coupling_size_MHz": 46.5, "highest_NQR_line_MHz": 9.25}, "Co": {"Vzz_1e21_V_per_m2": 2.38, "asymmetry": 0.94, "isotope": "59Co", "quadrupole_coupling_size_MHz": 24.2, "highest_NQR_line_MHz": 4.68}, "As": {"Vzz_1e21_V_per_m2": 3.44, "asymmetry": 0.82, "Vzz_axis": "along c", "isotope": "75As", "quadrupole_coupling_size_MHz": 25.9, "highest_NQR_line_MHz": 14.3}, "N": {"Vzz_1e21_V_per_m2": 1.36, "asymmetry": 0.25, "isotope": "14N", "quadrupole_coupling_size_MHz": 0.674, "highest_NQR_line_MHz": 0.547}}}, "structure": {"cell": {"a": 3.768, "b": 11.084, "c": 7.001}, "sites": [["La", "4c", 0, 0.4581, 0.25], ["Co", "8f", 0, 0.1671, 0.0522], ["As", "4c", 0, 0.7306, 0.25], ["N", "4a", 0, 0, 0]], "relaxed_in": "r²SCAN", "starting_structure": "a calculated one from the Materials Project"}, "ground_state": {"method": "r²SCAN", "program": "dft", "energy_above_hull_meV_per_atom": 19, "magnetic_order": "antiferromagnetic"}, "notes_on_the_results": {"notes": ["By Löwdin's projections, As's p orbital along the axis of Vzz holds 1.30 electrons, and the two across it 1.30 each on average. These counts move charge from anions to cations, so they compare only between sites with like neighbours, and to about 0.03 electron. So small an imbalance says little about the gradient.", "At La, Co and N, a coarser mesh of k-points may change the gradient by up to a quarter, or by 0.04 × 10²¹ V/m² where it is small.", "Where the asymmetry is near 1, Vzz's sign and axis say little."]}, "run_times": {"this_property": ["r²SCAN single point with electric field gradients, 2 runs (10 atoms, spin-polarised): 52 s (1,344 k-points) and 3.2 min (2,688 k-points) on 16 vCPUs.", "r²SCAN single point (10 atoms, 600 k-points, spin-polarised): 98 s on 16 vCPUs (AMD EPYC).", "Together these used 91 vCPU-minutes."]}}